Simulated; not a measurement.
{"formula": "MoNi2Rh", "space_group": "Pmmn", "property": "electric field gradients and quadrupole couplings", "method": {"name": "r²SCAN", "program": "our DFT code", "known_error": "In our tests on 74 crystals, 83 quadrupole couplings of various elements lay typically 10% from the measured ones, and within 25% four times in five, though small ones can be far off."}, "notes": ["The gradients are for atoms at rest. Vzz is the tensor's principal value of largest size. A coupling is the size of eQVzz/h, for the isotope's tabulated quadrupole moment Q (Stone, IAEA, INDC(NDS)-0833, 2021).", "The gradient at Ni is less sure than the known error says. In our repeats of gradients over 0.3 × 10²¹ V/m² that passed our other checks, our DFT code's and VASP's sizes differed by over a quarter at 17 of 48 sites of Ni and 12 of 44 of Ir, against 4% of all others."], "caution": "Some of these results are doubtful; see the notes after them.", "structure": {"origin_choice": 2, "cell": {"a": 4.245, "b": 5.167, "c": 4.533}, "sites": [["Mo", "2a", 0.25, 0.25, 0.1644], ["Ni", "4e", 0.25, 0.0001, 0.6542], ["Rh", "2b", 0.25, 0.75, 0.1653]], "relaxed_in": "r²SCAN", "starting_structure": "a calculated one from the Alexandria database"}, "values": {"sites": {"Mo": {"Vzz_1e21_V_per_m2": 2.42, "asymmetry": 0.88, "Vzz_axis": "along b (towards a neighbouring Rh)", "isotope": "95Mo", "quadrupole_coupling_size_MHz": 1.29, "highest_NQR_line_MHz": 0.347}, "Ni": {"Vzz_1e21_V_per_m2": 1.33, "asymmetry": 0.51, "isotope": "61Ni", "quadrupole_coupling_size_MHz": 5.22, "highest_NQR_line_MHz": 2.72}, "Rh": {"Vzz_1e21_V_per_m2": 6.45, "asymmetry": 0.66}}}, "ground_state": {"method": "r²SCAN", "program": "our DFT code", "energy_above_hull_meV_per_atom": 30, "magnetic_order": "none"}, "notes_on_the_results": {"notes": ["By Löwdin's projections, Mo's d orbitals hold 5.32 electrons, and dxy + dx²−y² − (dxz + dyz)/2 − dz² is +0.03, with z along the axis of Vzz. These counts move charge from anions to cations, so they compare only between sites with like neighbours, and to about 0.03 electron. A positive imbalance makes Vzz more positive, but uneven p orbitals, which aren't counted, often outweigh it.", "At Ni and Rh, a coarser mesh of k-points may change the gradient by up to a quarter, or by 0.04 × 10²¹ V/m² where it is small.", "Where the asymmetry is near 1, Vzz's sign and axis say little.", "The remaining notes are on the crystal's structure and ground state.", "The crystal lies 30 meV per atom above another structure of this formula, one built by analogy with a form of MoNi₂Ir, in space group Pnma."]}, "run_times": {"this_property": ["Our DFT code, r²SCAN single point with electric field gradients, 2 runs (8 atoms): 14 s (1,800 k-points) and 41 s (3,744 k-points) on 16 vCPUs.", "Our DFT code, r²SCAN single point (8 atoms, 864 k-points): 79 s on 4 vCPUs (Intel Xeon).", "Together these used 20 vCPU-minutes."]}}